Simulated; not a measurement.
{"material": "amorphous SiO₂/largely crystalline HfO₂ with an oxide layer of 75% Ti and 25% Y", "family": "dipole layers between amorphous silica and largely crystalline hafnia", "design": {"dopant": "Ti", "codopant": "Y", "share": 25}, "added_cations_1e14_per_cm2": {"Ti": 5.44, "Y": 1.81}, "method": "Learned potentials made this structure. NEP89 quenched the two films, and PET-MAD relaxed them, and then, with every mass set to 25 u, melted the middle of the stack at 5000 K, held it at 3200 K for 4.5 ps, cooled it to 1400 K in 9 ps and then to 100 K, and relaxed it. r²SCAN at 500 eV (PAW, Γ point, dipole correction) then relaxed it for up to 12 steps, towards 0.12 eV/Å. Atoms tagged 0 stayed where the potentials put them, and those tagged 2 moved as one body. The undoped stacks' and crystalline oxides' values were calculated beforehand in the DFT code, with the same PAW files. A threshold shift is the vacuum step of a blank, which is the same stack with a layer of HfO₂, less this stack's.", "check_against_measurements": "This method missed its check: for six elements, differences between mean shifts were 0.32 V off, where 0.25 was allowed and predicting no change gives 0.44. That supports a large change's direction, and not its size. The other quantities are unchecked. Measured with Ti alone, in other stacks: about +0.25 V for 1 nm of its oxide (Maeng et al., Applied Physics Letters 96, 082905, 2010). Measured with Y alone, in other stacks: −0.14 V for 0.1 nm of its oxide, and −0.22 V for 0.7 nm (Zheng et al., IEEE Transactions on Electron Devices, 2022).", "limits": "There is no silicon channel, gate metal or fixed charge, and the layer was put at the interface by hand. The potentials have no explicit long-range electrostatics. PET-MAD's energies favour large dipoles more than r²SCAN's do, so it probably exaggerates differences between layers. The slab's free faces can set its gap. The melt's height is fixed by an assumed volume for each oxide, which the added thickness mostly repeats.", "note": "This is one small glass. Its step scatters from glass to glass by 0.6 to 1.2 V, depending on the layer, so only the mean of many is a prediction. A state's shares are as the DFT code divides it among the atoms, and another division would give other shares.", "zero_of_the_shifts": "The blank only adds HfO₂ to HfO₂, which should shift nothing, yet its vacuum step lies 0.26 ± 0.05 V from that of the stack with no layer, for an unknown cause. So the zero of these shifts is unsure by about that much, and those from the blank were mostly more negative than the measured ones. This layer's mean shift is negative from the blank and positive from the stack with no layer, so the calculation doesn't show which way it moves a threshold.", "threshold_shift_of_all_cells_V": {"mean": -0.105, "standard_error": 0.063, "cells": 127, "mean_from_the_stack_with_no_layer": 0.158}, "r2SCAN": {"vacuum_step_hafnia_less_silica_eV": -1.823, "slab_gap_eV": 3.039, "highest_filled_state_shares": {"O": 0.96, "Si": 0.0, "Hf": 0.04, "Ti": 0.0, "Y": 0.0}, "lowest_empty_state_shares": {"O": 0.19, "Si": 0.01, "Hf": 0.02, "Ti": 0.78, "Y": 0.0}, "threshold_shift_V": -0.18, "largest_force_left_eV_per_angstrom": 0.097, "dopants": {"Ti": {"effective_coordination_number": 4.56, "oxygen_bond_angstrom": 1.891, "share_of_its_oxygens_on_Si": 0.48, "share_of_its_oxygens_on_Hf": 0.64}, "Y": {"effective_coordination_number": 4.89, "oxygen_bond_angstrom": 2.218, "share_of_its_oxygens_on_Si": 0.5, "share_of_its_oxygens_on_Hf": 0.5}}, "Si_O_Si_bridges": 40, "oxygens_on_one_Si": 16, "O_O_bonds": 0}, "structure_from_the_learned_potentials": {"cell_angstrom": [10.5, 10.5, 30.0], "elements": "O O Si O Si Si Si O O O O Si O O O O O O O Si O Si O Si O Si Si O O Si O Si O O O O O Si O O Si O Si Si O O Si O O O O Si Si O O O Si O Si O O O O O O O O Si O Si Si O Hf O O Hf O Hf O O Hf O Hf O O O O O Hf Hf O O Hf O O O O Hf O O Hf O O O O O O O Hf Hf O O O O Hf O Hf O Hf Hf O O Hf Hf Hf O O Hf O O Hf O Hf O O O O Hf O Hf O O O O O Ti O O O Ti O Y O O O O Ti O Ti Y O O Ti O O Ti O", "tags": "01110001101101101001010101101101101111000100010111111011000110001001110122111111122221211221121121211211112212212122222112221121222221112211212111111111111111111111111", "positions_angstrom": [[1.367, 3.552, 9.334], [1.962, 5.372, 11.212], [6.961, 4.767, 9.815], [6.252, 5.722, 10.927], [2.68, 0.043, 7.538], [1.785, 3.06, 7.837], [7.221, 2.867, 6.222], [4.314, 9.789, 13.243], [8.751, 8.788, 11.093], [1.906, 1.447, 7.77], [6.273, 9.302, 11.653], [4.886, 8.687, 12.2], [5.672, 4.278, 8.926], [8.936, 0.364, 14.644], [5.104, 7.189, 12.811], [3.459, 10.0, 8.884], [2.32, 3.931, 14.307], [0.466, 3.497, 6.912], [2.461, 7.602, 8.864], [1.001, 3.513, 13.408], [6.526, 1.433, 5.821], [3.007, 4.126, 15.747], [8.234, 2.994, 7.574], [7.564, 9.853, 10.856], [9.153, 5.465, 6.845], [5.805, 5.752, 12.463], [7.39, 2.341, 11.571], [6.089, 9.77, 7.055], [7.997, 0.865, 11.223], [3.559, 0.572, 13.892], [8.081, 5.749, 9.163], [10.361, 8.826, 11.094], [1.347, 2.931, 11.939], [5.876, 3.805, 6.435], [0.149, 2.371, 14.147], [0.284, 7.324, 11.553], [7.751, 3.514, 10.49], [2.051, 3.81, 10.77], [10.291, 7.312, 8.158], [7.688, 7.738, 7.633], [4.943, 3.433, 7.746], [8.737, 9.595, 16.975], [8.811, 6.591, 7.965], [9.366, 3.856, 6.692], [3.839, 0.305, 6.391], [3.792, 8.486, 11.019], [5.399, 0.698, 6.787], [3.581, 3.297, 10.79], [0.23, 4.947, 13.105], [8.188, 4.952, 15.688], [4.582, 4.05, 16.087], [1.091, 6.166, 12.348], [7.417, 6.141, 14.879], [5.242, 8.067, 8.845], [3.903, 1.959, 13.144], [7.781, 2.76, 13.052], [3.756, 8.474, 9.416], [8.5, 3.417, 5.303], [6.584, 8.789, 8.222], [4.899, 4.422, 12.76], [1.955, 6.855, 13.509], [1.533, 9.385, 7.242], [3.312, 3.668, 7.535], [7.314, 9.8, 9.271], [4.003, 0.683, 15.469], [0.505, 9.265, 9.635], [5.182, 1.82, 7.978], [7.961, 0.108, 15.944], [5.78, 2.181, 11.434], [4.545, 2.979, 12.06], [1.046, 8.33, 8.421], [0.21, 9.973, 12.195], [8.393, 9.687, 23.163], [4.895, 0.623, 24.69], [4.962, 4.626, 20.954], [1.288, 9.057, 18.808], [3.128, 1.99, 19.003], [4.69, 3.307, 19.392], [5.186, 7.075, 20.365], [5.013, 7.781, 17.479], [9.991, 0.942, 20.765], [10.14, 5.555, 22.881], [1.388, 4.436, 23.167], [3.143, 0.299, 22.878], [3.141, 5.547, 22.872], [7.883, 1.618, 16.566], [10.143, 0.304, 22.87], [4.898, 1.96, 20.933], [1.179, 3.671, 18.43], [6.643, 7.023, 24.263], [1.391, 0.621, 24.691], [1.375, 5.473, 21.167], [1.855, 7.414, 15.397], [1.388, 3.064, 24.641], [1.701, 0.246, 17.363], [5.48, 5.105, 18.442], [4.888, 3.065, 24.645], [6.591, 0.792, 20.526], [3.14, 3.021, 22.685], [4.516, 10.342, 17.694], [4.698, 8.695, 19.286], [8.39, 5.875, 24.697], [2.302, 3.007, 16.749], [8.049, 7.226, 20.206], [0.109, 5.367, 18.855], [10.038, 3.645, 17.096], [10.141, 8.278, 22.684], [6.642, 8.276, 22.68], [6.804, 5.711, 20.131], [10.142, 7.025, 24.269], [4.892, 5.874, 24.686], [1.35, 0.198, 21.168], [10.143, 3.028, 22.683], [8.429, 9.998, 21.039], [3.143, 7.02, 24.26], [3.142, 8.273, 22.676], [10.144, 1.772, 24.265], [6.644, 0.304, 22.873], [6.643, 1.77, 24.268], [3.249, 0.787, 20.774], [0.297, 8.877, 14.774], [8.393, 0.622, 24.691], [1.392, 9.687, 23.162], [3.142, 1.77, 24.269], [10.033, 6.177, 20.663], [0.976, 8.218, 17.117], [8.392, 8.317, 24.636], [3.252, 6.011, 20.548], [4.891, 8.315, 24.634], [8.394, 3.063, 24.639], [4.892, 4.432, 23.166], [6.643, 5.551, 22.875], [8.392, 4.439, 23.168], [2.794, 7.487, 19.346], [0.16, 2.474, 19.543], [3.479, 8.493, 15.476], [1.394, 8.315, 24.635], [4.893, 9.686, 23.162], [4.881, 9.971, 21.049], [8.566, 8.87, 19.115], [1.394, 5.874, 24.692], [8.836, 7.265, 17.691], [6.637, 3.025, 22.688], [8.243, 1.941, 20.487], [1.968, 0.391, 13.97], [9.582, 8.034, 16.062], [8.231, 7.536, 14.937], [10.454, 6.339, 15.932], [3.012, 9.849, 19.485], [3.112, 1.116, 17.18], [8.446, 4.867, 21.072], [8.702, 2.885, 14.89], [6.672, 9.692, 19.18], [2.847, 5.724, 16.268], [10.078, 10.323, 19.092], [7.97, 4.876, 18.504], [4.85, 5.832, 16.873], [7.147, 5.672, 13.371], [4.892, 9.357, 16.222], [8.383, 2.729, 18.448], [2.928, 4.554, 19.185], [5.977, 6.331, 15.605], [9.335, 5.459, 17.295], [6.538, 9.904, 15.6], [10.457, 7.979, 19.887], [0.21, 0.022, 13.891], [6.262, 2.181, 18.873]]}, "structure_after_r2SCAN": {"cell_angstrom": [10.5, 10.5, 30.0], "elements": "O O Si O Si Si Si O O O O Si O O O O O O O Si O Si O Si O Si Si O O Si O Si O O O O O Si O O Si O Si Si O O Si O O O O Si Si O O O Si O Si O O O O O O O O Si O Si Si O Hf O O Hf O Hf O O Hf O Hf O O O O O Hf Hf O O Hf O O O O Hf O O Hf O O O O O O O Hf Hf O O O O Hf O Hf O Hf Hf O O Hf Hf Hf O O Hf O O Hf O Hf O O O O Hf O Hf O O O O O Ti O O O Ti O Y O O O O Ti O Ti Y O O Ti O O Ti O", "tags": "01110001101101101001010101101101101111000100010111111011000110001001110122111111122221211221121121211211112212212122222112221121222221112211212111111111111111111111111", "positions_angstrom": [[1.367, 3.552, 9.334], [1.95, 5.414, 11.207], [6.954, 4.783, 9.82], [6.246, 5.742, 10.932], [2.68, 0.043, 7.538], [1.785, 3.06, 7.837], [7.221, 2.867, 6.222], [4.314, 9.842, 13.23], [8.759, 8.836, 11.112], [1.906, 1.447, 7.77], [6.273, 9.342, 11.655], [4.89, 8.726, 12.198], [5.672, 4.278, 8.926], [8.973, 0.412, 14.676], [5.126, 7.238, 12.826], [3.459, 10.0, 8.884], [2.34, 3.998, 14.315], [0.466, 3.497, 6.912], [2.461, 7.602, 8.864], [1.018, 3.572, 13.421], [6.526, 1.433, 5.821], [3.029, 4.213, 15.752], [8.234, 2.994, 7.574], [7.563, 9.883, 10.851], [9.153, 5.465, 6.845], [5.814, 5.796, 12.473], [7.393, 2.373, 11.572], [6.089, 9.77, 7.055], [7.981, 0.898, 11.206], [3.572, 0.627, 13.889], [8.081, 5.749, 9.163], [10.366, 8.86, 11.101], [1.35, 2.983, 11.952], [5.876, 3.805, 6.435], [0.172, 2.436, 14.172], [0.285, 7.367, 11.577], [7.755, 3.545, 10.496], [2.047, 3.849, 10.77], [10.291, 7.312, 8.158], [7.688, 7.738, 7.633], [4.943, 3.433, 7.746], [8.725, 9.622, 16.986], [8.811, 6.591, 7.965], [9.366, 3.856, 6.692], [3.839, 0.305, 6.391], [3.796, 8.502, 11.02], [5.399, 0.698, 6.787], [3.583, 3.357, 10.802], [0.24, 5.002, 13.12], [8.237, 4.99, 15.695], [4.613, 4.153, 16.066], [1.1, 6.21, 12.357], [7.469, 6.178, 14.884], [5.242, 8.067, 8.845], [3.897, 2.021, 13.154], [7.811, 2.781, 13.049], [3.756, 8.474, 9.416], [8.5, 3.417, 5.303], [6.584, 8.789, 8.222], [4.901, 4.475, 12.787], [1.974, 6.898, 13.519], [1.533, 9.385, 7.242], [3.312, 3.668, 7.535], [7.314, 9.8, 9.271], [4.021, 0.742, 15.464], [0.505, 9.265, 9.635], [5.182, 1.82, 7.978], [7.978, 0.152, 15.956], [5.781, 2.241, 11.458], [4.544, 3.04, 12.074], [1.046, 8.33, 8.421], [0.234, 10.008, 12.199], [8.392, 9.769, 23.185], [4.894, 0.705, 24.712], [4.968, 4.696, 20.979], [1.294, 9.133, 18.835], [3.114, 2.075, 19.024], [4.686, 3.372, 19.43], [5.193, 7.134, 20.35], [5.003, 7.854, 17.494], [10.003, 0.983, 20.78], [10.139, 5.637, 22.904], [1.387, 4.518, 23.189], [3.142, 0.381, 22.901], [3.14, 5.629, 22.894], [7.886, 1.654, 16.586], [10.142, 0.386, 22.893], [4.881, 2.021, 20.956], [1.212, 3.708, 18.46], [6.641, 7.105, 24.286], [1.389, 0.703, 24.714], [1.377, 5.531, 21.189], [1.88, 7.474, 15.4], [1.387, 3.146, 24.663], [1.706, 0.339, 17.347], [5.485, 5.171, 18.456], [4.886, 3.147, 24.667], [6.593, 0.862, 20.552], [3.139, 3.103, 22.707], [4.561, 10.424, 17.677], [4.708, 8.765, 19.298], [8.388, 5.957, 24.72], [2.354, 3.103, 16.77], [8.046, 7.273, 20.199], [0.139, 5.415, 18.875], [10.071, 3.675, 17.143], [10.14, 8.36, 22.706], [6.64, 8.358, 22.702], [6.816, 5.758, 20.135], [10.141, 7.107, 24.291], [4.891, 5.956, 24.708], [1.353, 0.153, 21.161], [10.142, 3.11, 22.706], [8.433, 10.052, 21.064], [3.141, 7.102, 24.282], [3.141, 8.355, 22.698], [10.142, 1.854, 24.287], [6.642, 0.386, 22.895], [6.642, 1.852, 24.291], [3.238, 0.84, 20.78], [0.33, 8.914, 14.795], [8.392, 0.704, 24.713], [1.39, 9.769, 23.184], [3.141, 1.852, 24.291], [10.039, 6.229, 20.666], [1.007, 8.296, 17.145], [8.39, 8.399, 24.659], [3.256, 6.085, 20.573], [4.89, 8.397, 24.656], [8.393, 3.145, 24.661], [4.89, 4.514, 23.188], [6.642, 5.633, 22.897], [8.391, 4.521, 23.191], [2.784, 7.591, 19.424], [0.226, 2.53, 19.623], [3.496, 8.558, 15.475], [1.393, 8.397, 24.657], [4.892, 9.768, 23.185], [4.869, 10.04, 21.066], [8.573, 8.921, 19.13], [1.393, 5.956, 24.715], [8.874, 7.304, 17.712], [6.636, 3.107, 22.71], [8.262, 1.981, 20.5], [1.982, 0.44, 13.978], [9.615, 8.078, 16.089], [8.308, 7.559, 14.931], [10.506, 6.386, 15.976], [3.042, 9.96, 19.432], [3.142, 1.17, 17.188], [8.454, 4.926, 21.089], [8.719, 2.912, 14.888], [6.675, 9.758, 19.214], [2.865, 5.802, 16.278], [10.068, 10.397, 19.086], [7.994, 4.925, 18.521], [4.892, 5.901, 16.884], [7.155, 5.708, 13.385], [4.915, 9.416, 16.215], [8.4, 2.774, 18.464], [2.942, 4.639, 19.208], [6.056, 6.423, 15.649], [9.38, 5.5, 17.314], [6.561, 9.954, 15.577], [10.448, 8.04, 19.893], [0.234, 0.049, 13.899], [6.276, 2.268, 18.923]]}, "run_times": ["melt and quench of 2 cells with the learned potential PET-MAD, 64 runs (167 atoms): 3,027 to 7,310 s each on 4 vCPUs (AMD EPYC, Intel Xeon).", "r²SCAN relaxation, 128 runs (167 atoms): 113 to 884 s each on 16 vCPUs (AMD EPYC, Intel Xeon).", "HSE06 single point, 4 runs (167 atoms): 478 to 940 s each on 16 vCPUs (AMD EPYC, Intel Xeon)."]}